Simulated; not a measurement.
{"formula": "Cu2ZnGeSe2S2", "space_group": "Pmn2_1", "property": "point defect", "of": {"defect": "interstitial H"}, "method": {"name": "HSE06 supercell at one k-point, with the atoms held where r²SCAN left them after a search in PBEsol, and corrected for its size", "program": "VASP 6.6.1, with our DFT code for the band gap and the permittivities, and pydefect 0.10.1 for the correction"}, "notes": ["Charges from +1 to −1 were calculated, in a supercell of 64 atoms whose images lie 12.0 Å apart. There, at one mean-value k-point, away from Γ, VASP relaxed 14 defect structures with PBEsol, and then, with r²SCAN, the best at each charge that the defect held. A relaxation stops, often at its first step in the second functional, once it is predicted to gain under 4 meV more in the first or 8 meV in the second, and that gain is counted. One that runs out of steps may have up to 50 meV left. The size correction (after Kumagai and Oba) uses a static permittivity of 10.4 to 11.2 by axis.", "Only its likeliest places were calculated, so a lower one may have been missed. Only the nearest neighbours are listed, so longer bonds may be left out.", "The remaining notes are on the crystal's structure and ground state.", "r²SCAN puts Cu's and Ag's filled d levels too high, so such a compound's gap is typically 0.6 to 1.1 eV too narrow, and can close."], "caution": "The crystal's structure or ground state is in some doubt; see the notes after the results.", "structure": {"cell": {"a": 7.672, "b": 6.646, "c": 6.309}, "sites": [["Cu", "4b", 0.249, 0.1895, 0], ["Zn", "2a", 0, 0.3541, 0.485], ["Ge", "2a", 0, 0.6616, 0.9889], ["Se", "4b", 0.2479, 0.8385, 0.1195], ["S", "2a", 0, 0.3431, 0.1126], ["S", "2a", 0, 0.6768, 0.6288]], "relaxed_in": "r²SCAN", "starting_structure": "a calculated one from the Materials Project"}, "values": {"host_band_gap_eV": 1.45, "stable_charges": [1, -1], "transition_levels": [{"charges": "+1/-1", "above_valence_band_eV": 0.92, "below_conduction_band_eV": 0.53}]}, "ground_state": {"method": "r²SCAN", "program": "our DFT code", "energy_above_hull_meV_per_atom": 7, "magnetic_order": "none"}, "notes_on_the_results": {"notes": ["VASP then ran HSE06 on two of the defect's structures and on the perfect cell, with the atoms held. Those are the states that were stable in r²SCAN or might become so, and the hybrid hasn't tested any other charge. The valence-band top is the perfect cell's highest level, moved by r²SCAN's step from its k-point to the true top, and the gap of 1.5 eV is HSE06's by our DFT code.", "As the Fermi level rises through the gap, the defect's charge goes from +1 to −1. (+1/−1) lies 0.92 eV above the valence-band top and 0.53 eV below the conduction-band bottom. It takes more than one electron at once (negative U), and there the charge 0 lies 0.51 eV higher by a hydrogen-like estimate.", "Counting from the valence-band top, the study from r²SCAN's energies, in the same gap, has (+1/−1) at 0.90 eV.", "At a charge of +1, it has 1 S at 1.40 Å, and one Cu atom has moved 0.8 Å away from it. At a charge of −1, it has 1 S at 1.38 Å, and one S atom has moved 0.8 Å towards it.", "The remaining notes are on the crystal's structure and ground state.", "Learned potentials relaxed some other structures of this formula and put them higher, and DFT didn't calculate them, so one may still be lower."], "on_the_method": {"known_error": "This sort of defect wasn't checked systematically, but donors' levels deeper than 0.1 eV were 0.3 eV from measured ones on average, and anion vacancies' 0.5 eV."}}, "run_times": {"this_property": ["Our DFT code, r²SCAN single point (16 atoms, 36 k-points): 24 s on 4 vCPUs (Intel Xeon Platinum 8488C).", "Our DFT code, HSE06 single point (16 atoms, 54 k-points): 2.1 min on 16 vCPUs (Intel Xeon).", "Our DFT code, r²SCAN single point with band energies (16 atoms, 64 k-points, bands at 4 k-points): 47 s on 4 vCPUs (Intel Xeon Platinum 8259CL).", "Our DFT code, r²SCAN DFPT Γ-point phonons, permittivity and Born charges with their ground state (16 atoms, 120 k-points, further k-points of its own for the field's response): 3.0 min on 16 vCPUs (AMD EPYC).", "pydefect, finite-size charge corrections, 16 runs: 2 to 3 s each on 4 vCPUs, summing to 36 s.", "Its runs, timed or not, include those on the perfect crystal, and the semilocal search for the defect's structures."]}}